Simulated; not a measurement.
{"formula": "GeSe2", "space_group": "Fdd2", "property": "vacancy", "of": {"defect": "Se vacancy", "site": ["Se", "16b", 0.0866, 0.2306, 0.0891], "charge": 0}, "method": {"name": "r²SCAN+rVV10 supercell, relaxed in a fixed cell", "program": "dft", "known_error": "In 25 pure metals the vacancy's energy was 0.3 eV from the measured one on average and up to 1.1 eV off, and five vacancies other than O's in compounds with a gap were 0.2 to 1.1 eV too low; no alloy or metallic compound was checked, and of magnetic compounds only two oxides, whose O vacancies were 0.3 and 0.9 eV too high."}, "notes": ["It is in a supercell of 72 atoms that repeats every 12.4 Å.", "In the compound the chemical potential of Se is at most its element's, and wherever it is lower, the vacancy costs less by as much.", "Only the neutral defect was calculated, though in a crystal with a gap a charged one may cost less.", "An element's sites are numbered in the order in which the structure lists them.", "The remaining notes are on the crystal's structure and ground state.", "The gap in r²SCAN+rVV10 is typically 20 to 30% too narrow, by our tests."], "caution": "The crystal's structure or ground state is in some doubt; see the notes after the results.", "structure": {"cell": {"a": 12.382, "b": 23.671, "c": 7.163}, "sites": [["Ge", "8a", 0, 0, 0], ["Ge", "16b", 0.1235, 0.1383, -0.0163], ["Se", "16b", 0.0484, 0.0746, 0.2051], ["Se", "16b", 0.0579, 0.1288, 0.6748], ["Se", "16b", 0.0866, 0.2306, 0.0891]], "relaxed_in": "r²SCAN+rVV10", "starting_structure": "a calculated one from the Materials Project"}, "values": {"formation_energy_with_its_atom_put_in_its_element_eV": 1.34, "the_same_with_no_atom_moved_eV": 2.08, "element_as": "trigonal Se (space group P3_121)", "change_of_net_moment_muB": 0.0}, "ground_state": {"method": "r²SCAN+rVV10", "program": "dft", "energy_above_hull_meV_per_atom": 11, "magnetic_order": "none"}, "notes_on_the_results": {"notes": ["Of the sites that DFT relaxed, the cheapest is Se3.", "Relaxing moves the nearest atoms: 2 Ge by 0.27 Å inwards on average. The only distance that shortens by 0.4 Å or more, to under 3.6 Å, is Ge–Ge, from 3.62 to 2.66 Å. Further out, 2 Se move by 0.6 to 0.7 Å.", "The crystal's gap in r²SCAN+rVV10 is 1.83 eV, and the vacancy leaves 2.0 empty states in it, about 1.5 eV above the valence band. Its filled levels lie in the valence band or near it, so any electrons that it frees lie that low, which doesn't rule out a deep donor.", "A learned potential (PET-OMat) gave DFT its first guesses, and found no other low minimum by pushing the atoms around this vacancy. From the undistorted crystal, DFT reached the same energy. Also relaxed: Se2, 0.08 eV higher (its largest move is Ge's 0.52 Å and its shortest new contact is Ge–Ge at 2.74 Å); Se1, 0.25 eV higher (its largest move is Se's 0.65 Å and its shortest new contact is Ge–Ge at 2.72 Å).", "The remaining notes are on the crystal's structure and ground state.", "The crystal lies 11 meV per atom above another structure of this formula, one from the Materials Project in space group I-42d."]}, "run_times": {"this_property": ["The learned potential PET-OMat, relaxations of a supercell with a vacancy (71 atoms, 3 defect positions): 1.8 min on 16 vCPUs (AMD EPYC).", "r²SCAN+rVV10 relaxation in a fixed cell, 8 runs (4 k-points): from 65 s (71 atoms, 6 steps) to 1.7 min (71 atoms, 11 steps) on 16 vCPUs (AMD EPYC), summing to 11 min.", "r²SCAN+rVV10 single point, 19 runs (71 atoms): from 25 s (4 k-points) to 87 s (12 k-points) on 16 vCPUs (AMD EPYC), summing to 18 min.", "r²SCAN+rVV10 single point, 2 runs (18 atoms): 13 s (16 k-points) and 36 s (48 k-points) on 4 vCPUs (AMD EPYC).", "Together these used 8.2 vCPU-hours.", "Its runs, timed or not, include those on the perfect crystal, but not any shared ones behind its element's energy."]}}